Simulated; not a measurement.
{"formula": "La2NiGa", "space_group": "P2_1/m", "property": "optical response and colour of a metal", "method": {"name": "r²SCAN", "program": "dft", "known_error": "In our tests on 21 metals, its reflectance near 633 nm missed the measured one by 4 percentage points in the median, but by 19 to 28 in copper, TiN and AuAl₂, and in an earlier test by 38 in VN."}, "notes": ["The spectrum is that of independent particles, without local fields or spin–orbit coupling. The free electrons' damping isn't calculated, but taken as 0.1 eV. The transitions between bands are smeared by 0.1 eV, and their lifetimes, which would smooth peaks and dips, are left out.", "A reflectance is a flat surface's at normal incidence, and the colour is that of its mirror reflection in daylight. They and ε are means over polarisations. The film is free-standing and has that mean ε, and the sunlight is AM1.5G. The sphere is far smaller than the wavelength, and a value for a range is a mean over photon energy.", "r²SCAN misplaces the f levels of La, so the transitions from or to them are unreliable.", "The lowest plasmon is taken as the first energy at which ε₁ rises through zero with an ε₂ under 2, or under 5 if that zero is sharp. The strongest peak of energy loss can lie far higher. Over 8 eV ε₁ often grazes zero, so the plasmon can be many eV wide, and another zero could have counted. Its energy hasn't been tested against measurement."], "caution": "The crystal's structure or ground state is in some doubt; see the notes after the results.", "values": {"unscreened_plasma_energy_of_free_electrons_eV": 2.36, "least_unscreened_plasma_energy_over_polarisations_eV": 1.71, "polarisation_of_plasmon_and_onset": "in the direction in which the crystal conducts best", "lowest_plasmon_eV": 12.15, "interband_onset_eV": null, "reflectance_percent": {"450 nm": 52, "550 nm": 55, "633 nm": 54, "650 nm": 55}, "permittivity_at_633_nm": {"ε1": -2.0, "ε2": 18}, "interband_ε2": {"0.5 eV": 56, "0.75 eV": 52, "1 eV": 41, "1.25 eV": 34, "1.5 eV": 27, "2 eV": 17, "3 eV": 11, "5 eV": 4.8}, "plasmonic_quality_−ε1/ε2_at_633_nm": 0.11, "colour_CIELAB": {"L*": 79, "a*": -2, "b*": 1, "C*": 2}, "sunlight_absorbed_by_an_opaque_piece_percent": 41, "daylight_through_a_10_nm_film_percent": 25, "width_of_hyperbolic_range_eV": 0.0, "absorption_of_a_small_sphere_in_water_um2_per_um3": {"400 to 700 nm": 18, "700 to 1350 nm": 5.0}, "mean_interband_ε2_from_800_to_2500_nm": 42}, "structure": {"cell": {"a": 6.106, "b": 4.547, "c": 7.953, "beta": 112.17}, "sites": [["La", "2e", 0.1868, 0.25, 0.4348], ["La", "2e", 0.7401, 0.25, 0.9425], ["Ni", "2e", 0.2307, 0.25, 0.7776], ["Ga", "2e", 0.6125, 0.25, 0.2766]], "relaxed_in": "r²SCAN", "starting_structure": "a guess, made by putting other elements into a known structure and scaling its cell"}, "ground_state": {"method": "r²SCAN", "program": "dft", "energy_above_hull_meV_per_atom": 52, "magnetic_order": "none"}, "notes_on_the_results": {"notes": ["The free electrons' plasma energy is 2.36 eV (2.7 nearly perpendicular to the bc plane, 2.5 along b and 1.7 at 3° from c). The plasmon is given for light polarised in the direction in which the crystal conducts best. That polarisation's ε₁ first rises through zero at 0.68 eV, but with an ε₂ of 55 that is too damped to count as a plasmon. The lowest zero that is sharp, or has little loss, is the plasmon at 12.15 eV.", "For light polarised in the direction in which the crystal conducts best, the ε₂ of the transitions between bands is already over 1 at 0.3 eV, the lowest energy that is looked at, so no onset is given. A clear window, in which it stays under 1 just above the plasmon, is looked for only where the plasmon lies under 5 eV.", "At 633 nm, by axis, ε is −6.2 + 19i at 49° from c, −0.53 + 16i along b and 0.76 + 18i at 27° from a. Depending on the polarisation, the reflectance runs from 51 to 58%, a contrast of 8 points by the unrounded values.", "The absorption of a small sphere of it in water has no strong, clear peak between 0.5 and 5 eV, but rises to 103 μm² per μm³ by 5 eV. The sphere's plasmon needs ε₁ near −3.5 and a small ε₂.", "From 0.77 eV to 1.40 eV, ε₁ is negative for one polarisation and positive for another, and that is the widest of several such stretches. But to count as hyperbolic it has to be larger in size than ε₂ in both, and no such range is 0.05 eV wide. Within that stretch it comes nearest at 1.13 eV, where ε is −5.8 + 42i at 34° from a and 5.6 + 40i at 12° from c.", "The remaining notes are on the crystal's structure and ground state.", "The crystal's relaxation moved far from the starting structure.", "Started from a learned potential's guess instead, DFT relaxes the crystal into another form, with space group P2_1/m and 25.31 Å³ per atom, which is 5 meV per atom lower.", "Another structure of this formula, one from Alexandria in space group P2_1/m too but with its atoms arranged differently, lies 38 meV per atom below the crystal."]}, "run_times": {"this_property": ["r²SCAN single point with independent-particle optics (8 atoms, 300 k-points, 150-point k-mesh for the optics, 169 bands, k·p interpolation between the k-points): 4.0 min on 4 vCPUs (Intel Xeon)."]}}